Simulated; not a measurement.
{"series": "On the (111) face of a fluorite difluoride, a metal atom takes 1 acac in exchange for the surface's halide", "what_changes": "the compound", "about": "These values are gathered from the members' own records, and the series may have further members that aren't given here. A pair of members is compared in the methods that have both. The methods disagree on it if two put it in opposite orders, each by more than any stated margin, and it's otherwise too close to tell if one is within that margin. Signs are counted likewise. A percentage is null where the mean size is within the margin. Agreement between methods doesn't show that they're right.", "quantities": [{"quantity": "the energy to take up the last ligand from its acid, in eV", "methods_and_checks": ["A model of a step in thermal atomic layer etching. Materials and reagents are varied systematically, so this pair needn't be a known or workable etch. Each value is the energy of its equation's right side less the left, so a large positive one is a very unfavourable step. What isn't in square brackets is a gas. Each gas is the one written molecule, though some would condense or form dimers, as those of Al and Ga do strongly. Plane-wave PAW DFT, with no zero-point terms. Learned potentials proposed the structures, r²SCAN+rVV10 converged them, and any other method is a single point on those. RPBE has no dispersion term, so can put a state that dispersion binds, as it does a large adsorbed molecule, far too high. This sort missed our check against the temperatures at which chlorosilanes and TiCl₄ begin to etch fluoride powders, which tests only an order. Over 17 cases, the energy of an atom's whole removal from one flat face in r²SCAN+rVV10 put 28 of 38 like pairs (74%) in the measured order, where the mark was 75% and chance gives 50%. Those cases rest on seven slabs, and no other ligand or sort of surface was tested. With two or more ligands on the atom, one search alone can miss a far lower form. "], "members": [{"member": "BaF₂", "note": "[surface] + Hacac → [Ba with 1 acac] + HF. acac is acetylacetonate.", "r²SCAN+rVV10": 0.26, "HSE06-D3(BJ)": 0.19, "rev-vdW-DF2": 0.39, "RPBE": 1.04, "ωB97M-V": 0.16}, {"member": "CaF₂", "note": "[surface] + Hacac → [Ca with 1 acac] + HF. acac is acetylacetonate.", "r²SCAN+rVV10": 0.5, "HSE06-D3(BJ)": 0.33, "rev-vdW-DF2": 0.57, "RPBE": 1.05, "ωB97M-V": 0.43}, {"member": "CdF₂", "note": "[surface] + Hacac → [Cd with 1 acac] + HF. acac is acetylacetonate.", "r²SCAN+rVV10": -0.04, "HSE06-D3(BJ)": -0.09, "rev-vdW-DF2": 0.18, "RPBE": 1.2, "ωB97M-V": -0.07}, {"member": "PbF₂", "note": "[surface] + Hacac → [Pb with 1 acac] + HF. With 1 acac, 1 of the surface's own F has gone to a new site, and that state's energy includes this, on which the methods can differ much. acac is acetylacetonate. With a first anionic ligand this site rebuilds locally, which in three cases gained only 0.1 to 0.2 eV in r²SCAN+rVV10. The other methods probably differ mostly over that, and not over the exchange. The vacancy rebuilds likewise. The whole face can rebuild to a lower form. Its own record lists a doubt.", "r²SCAN+rVV10": -0.12, "HSE06-D3(BJ)": 0.09, "rev-vdW-DF2": 0.45, "RPBE": 1.62, "ωB97M-V": -0.18}, {"member": "SrF₂", "note": "[surface] + Hacac → [Sr with 1 acac] + HF. acac is acetylacetonate.", "r²SCAN+rVV10": 0.4, "HSE06-D3(BJ)": 0.33, "rev-vdW-DF2": 0.54, "RPBE": 1.19, "ωB97M-V": 0.33}], "agreement": {"margin": 0.03, "all methods but RPBE": {"on_each_member's_sign": {"agree": 3, "disagree": 2}, "on_each_pair's_order": {"agree": 7, "disagree": 2, "too_close_to_tell": 1}}, "all methods": {"on_each_member's_sign": {"agree": 3, "disagree": 2}, "on_each_pair's_order": {"agree": 1, "disagree": 7, "too_close_to_tell": 2}}, "HSE06-D3(BJ) against r²SCAN+rVV10": {"on_each_member's_sign": {"agree": 4, "disagree": 1}, "on_each_pair's_order": {"agree": 8, "disagree": 1, "too_close_to_tell": 1}, "mean_difference": -0.03, "mean_absolute_difference_as_percent_of_the_mean_size": 43.2, "mean_absolute_difference_in_changes_between_members_as_percent_of_their_mean_size": 46.4}, "rev-vdW-DF2 against r²SCAN+rVV10": {"on_each_member's_sign": {"agree": 3, "disagree": 2}, "on_each_pair's_order": {"agree": 7, "disagree": 2, "too_close_to_tell": 1}, "mean_difference": 0.226, "mean_absolute_difference_as_percent_of_the_mean_size": 85.6, "mean_absolute_difference_in_changes_between_members_as_percent_of_their_mean_size": 64.9}, "ωB97M-V against r²SCAN+rVV10": {"on_each_member's_sign": {"agree": 5, "disagree": 0}, "on_each_pair's_order": {"agree": 10, "disagree": 0}, "mean_difference": -0.066, "mean_absolute_difference_as_percent_of_the_mean_size": 25.0, "mean_absolute_difference_in_changes_between_members_as_percent_of_their_mean_size": 8.9}, "RPBE against r²SCAN+rVV10": {"on_each_member's_sign": {"agree": 3, "disagree": 2}, "on_each_pair's_order": {"agree": 1, "disagree": 7, "too_close_to_tell": 2}, "mean_difference": 1.02, "mean_absolute_difference_as_percent_of_the_mean_size": 386.4, "mean_absolute_difference_in_changes_between_members_as_percent_of_their_mean_size": 169.0}}}, {"quantity": "the energy for the atom to leave with its ligands, in eV", "methods_and_checks": ["A model of a step in thermal atomic layer etching. Materials and reagents are varied systematically, so this pair needn't be a known or workable etch. Each value is the energy of its equation's right side less the left, so a large positive one is a very unfavourable step. What isn't in square brackets is a gas. Each gas is the one written molecule, though some would condense or form dimers, as those of Al and Ga do strongly. Plane-wave PAW DFT, with no zero-point terms. Learned potentials proposed the structures, r²SCAN+rVV10 converged them, and any other method is a single point on those. RPBE has no dispersion term, so can put a state that dispersion binds, as it does a large adsorbed molecule, far too high. This sort missed our check against the temperatures at which chlorosilanes and TiCl₄ begin to etch fluoride powders, which tests only an order. Over 17 cases, the energy of an atom's whole removal from one flat face in r²SCAN+rVV10 put 28 of 38 like pairs (74%) in the measured order, where the mark was 75% and chance gives 50%. Those cases rest on seven slabs, and no other ligand or sort of surface was tested. With two or more ligands on the atom, one search alone can miss a far lower form. "], "members": [{"member": "BaF₂", "note": "[Ba with 1 acac] → [vacancy] + BaF(acac).", "r²SCAN+rVV10": 5.47, "HSE06-D3(BJ)": 5.36, "rev-vdW-DF2": 4.91, "RPBE": 3.12, "ωB97M-V": 5.66}, {"member": "CaF₂", "note": "[Ca with 1 acac] → [vacancy] + CaF(acac).", "r²SCAN+rVV10": 5.45, "HSE06-D3(BJ)": 5.45, "rev-vdW-DF2": 4.84, "RPBE": 3.23, "ωB97M-V": 5.52}, {"member": "CdF₂", "note": "[Cd with 1 acac] → [vacancy] + CdF(acac).", "r²SCAN+rVV10": 4.45, "HSE06-D3(BJ)": 3.92, "rev-vdW-DF2": 3.37, "RPBE": 1.08, "ωB97M-V": 4.35}, {"member": "PbF₂", "note": "[Pb with 1 acac] → [vacancy] + PbF(acac). With 1 acac, 1 of the surface's own F has gone to a new site, and that state's energy includes this, on which the methods can differ much. With a first anionic ligand this site rebuilds locally, which in three cases gained only 0.1 to 0.2 eV in r²SCAN+rVV10. The other methods probably differ mostly over that, and not over the exchange. The vacancy rebuilds likewise. The whole face can rebuild to a lower form. Its own record lists a doubt.", "r²SCAN+rVV10": 2.57, "HSE06-D3(BJ)": 2.73, "rev-vdW-DF2": 2.58, "RPBE": 1.19, "ωB97M-V": 2.65}, {"member": "SrF₂", "note": "[Sr with 1 acac] → [vacancy] + SrF(acac).", "r²SCAN+rVV10": 5.89, "HSE06-D3(BJ)": 5.78, "rev-vdW-DF2": 5.26, "RPBE": 3.5, "ωB97M-V": 5.96}], "agreement": {"margin": 0.03, "all methods but RPBE": {"on_each_member's_sign": {"agree": 5, "disagree": 0}, "on_each_pair's_order": {"agree": 9, "disagree": 1}}, "all methods": {"on_each_member's_sign": {"agree": 5, "disagree": 0}, "on_each_pair's_order": {"agree": 8, "disagree": 2}}, "HSE06-D3(BJ) against r²SCAN+rVV10": {"on_each_member's_sign": {"agree": 5, "disagree": 0}, "on_each_pair's_order": {"agree": 9, "disagree": 0, "too_close_to_tell": 1}, "mean_difference": -0.118, "mean_absolute_difference_as_percent_of_the_mean_size": 3.8, "mean_absolute_difference_in_changes_between_members_as_percent_of_their_mean_size": 19.5}, "rev-vdW-DF2 against r²SCAN+rVV10": {"on_each_member's_sign": {"agree": 5, "disagree": 0}, "on_each_pair's_order": {"agree": 9, "disagree": 0, "too_close_to_tell": 1}, "mean_difference": -0.574, "mean_absolute_difference_as_percent_of_the_mean_size": 12.1, "mean_absolute_difference_in_changes_between_members_as_percent_of_their_mean_size": 29.4}, "ωB97M-V against r²SCAN+rVV10": {"on_each_member's_sign": {"agree": 5, "disagree": 0}, "on_each_pair's_order": {"agree": 9, "disagree": 0, "too_close_to_tell": 1}, "mean_difference": 0.062, "mean_absolute_difference_as_percent_of_the_mean_size": 2.1, "mean_absolute_difference_in_changes_between_members_as_percent_of_their_mean_size": 7.7}, "RPBE against r²SCAN+rVV10": {"on_each_member's_sign": {"agree": 5, "disagree": 0}, "on_each_pair's_order": {"agree": 8, "disagree": 1, "too_close_to_tell": 1}, "mean_difference": -2.34, "mean_absolute_difference_as_percent_of_the_mean_size": 49.1, "mean_absolute_difference_in_changes_between_members_as_percent_of_their_mean_size": 54.2}}}, {"quantity": "the energy of the whole removal from this site, in eV", "methods_and_checks": ["A model of a step in thermal atomic layer etching. Materials and reagents are varied systematically, so this pair needn't be a known or workable etch. Each value is the energy of its equation's right side less the left, so a large positive one is a very unfavourable step. What isn't in square brackets is a gas. Each gas is the one written molecule, though some would condense or form dimers, as those of Al and Ga do strongly. Plane-wave PAW DFT, with no zero-point terms. Learned potentials proposed the structures, r²SCAN+rVV10 converged them, and any other method is a single point on those. RPBE has no dispersion term, so can put a state that dispersion binds, as it does a large adsorbed molecule, far too high. This sort missed our check against the temperatures at which chlorosilanes and TiCl₄ begin to etch fluoride powders, which tests only an order. Over 17 cases, the energy of an atom's whole removal from one flat face in r²SCAN+rVV10 put 28 of 38 like pairs (74%) in the measured order, where the mark was 75% and chance gives 50%. Those cases rest on seven slabs, and no other ligand or sort of surface was tested. With two or more ligands on the atom, one search alone can miss a far lower form. "], "members": [{"member": "BaF₂", "note": "[surface] + Hacac → [vacancy] + BaF(acac) + HF.", "r²SCAN+rVV10": 5.72, "HSE06-D3(BJ)": 5.56, "rev-vdW-DF2": 5.29, "RPBE": 4.16, "ωB97M-V": 5.82}, {"member": "CaF₂", "note": "[surface] + Hacac → [vacancy] + CaF(acac) + HF.", "r²SCAN+rVV10": 5.94, "HSE06-D3(BJ)": 5.78, "rev-vdW-DF2": 5.41, "RPBE": 4.28, "ωB97M-V": 5.95}, {"member": "CdF₂", "note": "[surface] + Hacac → [vacancy] + CdF(acac) + HF.", "r²SCAN+rVV10": 4.41, "HSE06-D3(BJ)": 3.83, "rev-vdW-DF2": 3.55, "RPBE": 2.28, "ωB97M-V": 4.28}, {"member": "PbF₂", "note": "[surface] + Hacac → [vacancy] + PbF(acac) + HF. With a first anionic ligand this site rebuilds locally, which in three cases gained only 0.1 to 0.2 eV in r²SCAN+rVV10. The other methods probably differ mostly over that, and not over the exchange. The vacancy rebuilds likewise. The whole face can rebuild to a lower form. Its own record lists a doubt.", "r²SCAN+rVV10": 2.45, "HSE06-D3(BJ)": 2.82, "rev-vdW-DF2": 3.03, "RPBE": 2.82, "ωB97M-V": 2.47}, {"member": "SrF₂", "note": "[surface] + Hacac → [vacancy] + SrF(acac) + HF.", "r²SCAN+rVV10": 6.29, "HSE06-D3(BJ)": 6.11, "rev-vdW-DF2": 5.8, "RPBE": 4.69, "ωB97M-V": 6.29}], "agreement": {"margin": 0.03, "all methods but RPBE": {"on_each_member's_sign": {"agree": 5, "disagree": 0}, "on_each_pair's_order": {"agree": 10, "disagree": 0}}, "all methods": {"on_each_member's_sign": {"agree": 5, "disagree": 0}, "on_each_pair's_order": {"agree": 9, "disagree": 1}}, "HSE06-D3(BJ) against r²SCAN+rVV10": {"on_each_member's_sign": {"agree": 5, "disagree": 0}, "on_each_pair's_order": {"agree": 10, "disagree": 0}, "mean_difference": -0.142, "mean_absolute_difference_as_percent_of_the_mean_size": 5.8, "mean_absolute_difference_in_changes_between_members_as_percent_of_their_mean_size": 20.8}, "rev-vdW-DF2 against r²SCAN+rVV10": {"on_each_member's_sign": {"agree": 5, "disagree": 0}, "on_each_pair's_order": {"agree": 10, "disagree": 0}, "mean_difference": -0.346, "mean_absolute_difference_as_percent_of_the_mean_size": 11.6, "mean_absolute_difference_in_changes_between_members_as_percent_of_their_mean_size": 32.4}, "ωB97M-V against r²SCAN+rVV10": {"on_each_member's_sign": {"agree": 5, "disagree": 0}, "on_each_pair's_order": {"agree": 10, "disagree": 0}, "mean_difference": 0.0, "mean_absolute_difference_as_percent_of_the_mean_size": 1.0, "mean_absolute_difference_in_changes_between_members_as_percent_of_their_mean_size": 5.2}, "RPBE against r²SCAN+rVV10": {"on_each_member's_sign": {"agree": 5, "disagree": 0}, "on_each_pair's_order": {"agree": 9, "disagree": 1}, "mean_difference": -1.32, "mean_absolute_difference_as_percent_of_the_mean_size": 29.5, "mean_absolute_difference_in_changes_between_members_as_percent_of_their_mean_size": 55.4}}}, {"quantity": "the energy of the whole removal from the bulk crystal, in eV", "methods_and_checks": ["A model of a step in thermal atomic layer etching. Materials and reagents are varied systematically, so this pair needn't be a known or workable etch. Each value is the energy of its equation's right side less the left, so a large positive one is a very unfavourable step. What isn't in square brackets is a gas. Each gas is the one written molecule, though some would condense or form dimers, as those of Al and Ga do strongly. Plane-wave PAW DFT, with no zero-point terms. Learned potentials proposed the structures, r²SCAN+rVV10 converged them, and any other method is a single point on those. RPBE has no dispersion term, so can put a state that dispersion binds, as it does a large adsorbed molecule, far too high. This sort missed our check against the temperatures at which chlorosilanes and TiCl₄ begin to etch fluoride powders, which tests only an order. Over 17 cases, the energy of an atom's whole removal from one flat face in r²SCAN+rVV10 put 28 of 38 like pairs (74%) in the measured order, where the mark was 75% and chance gives 50%. Those cases rest on seven slabs, and no other ligand or sort of surface was tested. With two or more ligands on the atom, one search alone can miss a far lower form. "], "members": [{"member": "BaF₂", "note": "[Ba's share of the crystal] + Hacac → BaF(acac) + HF.", "r²SCAN+rVV10": 3.78, "HSE06-D3(BJ)": 3.71, "rev-vdW-DF2": 3.48, "RPBE": 2.65, "ωB97M-V": 3.77}, {"member": "CaF₂", "note": "[Ca's share of the crystal] + Hacac → CaF(acac) + HF.", "r²SCAN+rVV10": 4.01, "HSE06-D3(BJ)": 3.9, "rev-vdW-DF2": 3.61, "RPBE": 2.73, "ωB97M-V": 3.89}, {"member": "CdF₂", "note": "[Cd's share of the crystal] + Hacac → CdF(acac) + HF.", "r²SCAN+rVV10": 2.94, "HSE06-D3(BJ)": 2.56, "rev-vdW-DF2": 2.3, "RPBE": 1.37, "ωB97M-V": 2.76}, {"member": "PbF₂", "note": "[Pb's share of the crystal] + Hacac → PbF(acac) + HF. Its own record lists a doubt.", "r²SCAN+rVV10": 2.19, "HSE06-D3(BJ)": 2.08, "rev-vdW-DF2": 2.0, "RPBE": 1.28, "ωB97M-V": 2.1}, {"member": "SrF₂", "note": "[Sr's share of the crystal] + Hacac → SrF(acac) + HF.", "r²SCAN+rVV10": 4.14, "HSE06-D3(BJ)": 4.04, "rev-vdW-DF2": 3.78, "RPBE": 2.93, "ωB97M-V": 4.05}], "agreement": {"margin": 0.03, "all methods but RPBE": {"on_each_member's_sign": {"agree": 5, "disagree": 0}, "on_each_pair's_order": {"agree": 10, "disagree": 0}}, "all methods": {"on_each_member's_sign": {"agree": 5, "disagree": 0}, "on_each_pair's_order": {"agree": 10, "disagree": 0}}, "HSE06-D3(BJ) against r²SCAN+rVV10": {"on_each_member's_sign": {"agree": 5, "disagree": 0}, "on_each_pair's_order": {"agree": 10, "disagree": 0}, "mean_difference": -0.154, "mean_absolute_difference_as_percent_of_the_mean_size": 4.5, "mean_absolute_difference_in_changes_between_members_as_percent_of_their_mean_size": 12.7}, "rev-vdW-DF2 against r²SCAN+rVV10": {"on_each_member's_sign": {"agree": 5, "disagree": 0}, "on_each_pair's_order": {"agree": 10, "disagree": 0}, "mean_difference": -0.378, "mean_absolute_difference_as_percent_of_the_mean_size": 11.1, "mean_absolute_difference_in_changes_between_members_as_percent_of_their_mean_size": 20.1}, "ωB97M-V against r²SCAN+rVV10": {"on_each_member's_sign": {"agree": 5, "disagree": 0}, "on_each_pair's_order": {"agree": 10, "disagree": 0}, "mean_difference": -0.098, "mean_absolute_difference_as_percent_of_the_mean_size": 2.9, "mean_absolute_difference_in_changes_between_members_as_percent_of_their_mean_size": 7.4}, "RPBE against r²SCAN+rVV10": {"on_each_member's_sign": {"agree": 5, "disagree": 0}, "on_each_pair's_order": {"agree": 10, "disagree": 0}, "mean_difference": -1.22, "mean_absolute_difference_as_percent_of_the_mean_size": 35.8, "mean_absolute_difference_in_changes_between_members_as_percent_of_their_mean_size": 29.6}}}, {"quantity": "the energy to take up the last ligand from another reagent, in eV", "methods_and_checks": ["A model of a step in thermal atomic layer etching. Materials and reagents are varied systematically, so this pair needn't be a known or workable etch. Each value is the energy of its equation's right side less the left, so a large positive one is a very unfavourable step. What isn't in square brackets is a gas. Each gas is the one written molecule, though some would condense or form dimers, as those of Al and Ga do strongly. Plane-wave PAW DFT, with no zero-point terms. Learned potentials proposed the structures, r²SCAN+rVV10 converged them, and any other method is a single point on those. RPBE has no dispersion term, so can put a state that dispersion binds, as it does a large adsorbed molecule, far too high. This sort missed our check against the temperatures at which chlorosilanes and TiCl₄ begin to etch fluoride powders, which tests only an order. Over 17 cases, the energy of an atom's whole removal from one flat face in r²SCAN+rVV10 put 28 of 38 like pairs (74%) in the measured order, where the mark was 75% and chance gives 50%. Those cases rest on seven slabs, and no other ligand or sort of surface was tested. With two or more ligands on the atom, one search alone can miss a far lower form. "], "members": [{"member": "BaF₂", "note": "[surface] + Sn(acac)₂ → [Ba with 1 acac] + SnF(acac).", "r²SCAN+rVV10": 0.03, "HSE06-D3(BJ)": -0.04, "rev-vdW-DF2": 0.12, "RPBE": 0.47, "ωB97M-V": 0.01}, {"member": "CaF₂", "note": "[surface] + Sn(acac)₂ → [Ca with 1 acac] + SnF(acac).", "r²SCAN+rVV10": 0.27, "HSE06-D3(BJ)": 0.1, "rev-vdW-DF2": 0.31, "RPBE": 0.49, "ωB97M-V": 0.28}, {"member": "CdF₂", "note": "[surface] + Sn(acac)₂ → [Cd with 1 acac] + SnF(acac).", "r²SCAN+rVV10": -0.27, "HSE06-D3(BJ)": -0.32, "rev-vdW-DF2": -0.08, "RPBE": 0.63, "ωB97M-V": -0.22}, {"member": "PbF₂", "note": "[surface] + Sn(acac)₂ → [Pb with 1 acac] + SnF(acac). With 1 acac, 1 of the surface's own F has gone to a new site, and that state's energy includes this, on which the methods can differ much. With a first anionic ligand this site rebuilds locally, which in three cases gained only 0.1 to 0.2 eV in r²SCAN+rVV10. The other methods probably differ mostly over that, and not over the exchange. The vacancy rebuilds likewise. The whole face can rebuild to a lower form. Its own record lists a doubt.", "r²SCAN+rVV10": -0.35, "HSE06-D3(BJ)": -0.14, "rev-vdW-DF2": 0.19, "RPBE": 1.06, "ωB97M-V": -0.32}, {"member": "SrF₂", "note": "[surface] + Sn(acac)₂ → [Sr with 1 acac] + SnF(acac).", "r²SCAN+rVV10": 0.18, "HSE06-D3(BJ)": 0.1, "rev-vdW-DF2": 0.27, "RPBE": 0.63, "ωB97M-V": 0.18}], "agreement": {"margin": 0.03, "all methods but RPBE": {"on_each_member's_sign": {"agree": 3, "disagree": 2}, "on_each_pair's_order": {"agree": 7, "disagree": 2, "too_close_to_tell": 1}}, "all methods": {"on_each_member's_sign": {"agree": 2, "disagree": 3}, "on_each_pair's_order": {"agree": 1, "disagree": 7, "too_close_to_tell": 2}}, "HSE06-D3(BJ) against r²SCAN+rVV10": {"on_each_member's_sign": {"agree": 4, "disagree": 0, "too_close_to_tell": 1}, "on_each_pair's_order": {"agree": 8, "disagree": 1, "too_close_to_tell": 1}, "mean_difference": -0.032, "mean_absolute_difference_as_percent_of_the_mean_size": 52.7, "mean_absolute_difference_in_changes_between_members_as_percent_of_their_mean_size": 46.7}, "rev-vdW-DF2 against r²SCAN+rVV10": {"on_each_member's_sign": {"agree": 3, "disagree": 1, "too_close_to_tell": 1}, "on_each_pair's_order": {"agree": 8, "disagree": 2}, "mean_difference": 0.19, "mean_absolute_difference_as_percent_of_the_mean_size": 86.4, "mean_absolute_difference_in_changes_between_members_as_percent_of_their_mean_size": 65.1}, "ωB97M-V against r²SCAN+rVV10": {"on_each_member's_sign": {"agree": 4, "disagree": 0, "too_close_to_tell": 1}, "on_each_pair's_order": {"agree": 10, "disagree": 0}, "mean_difference": 0.014, "mean_absolute_difference_as_percent_of_the_mean_size": 10.0, "mean_absolute_difference_in_changes_between_members_as_percent_of_their_mean_size": 10.1}, "RPBE against r²SCAN+rVV10": {"on_each_member's_sign": {"agree": 2, "disagree": 2, "too_close_to_tell": 1}, "on_each_pair's_order": {"agree": 1, "disagree": 7, "too_close_to_tell": 2}, "mean_difference": 0.684, "mean_absolute_difference_as_percent_of_the_mean_size": 310.9, "mean_absolute_difference_in_changes_between_members_as_percent_of_their_mean_size": 168.0}}}, {"quantity": "the energy of the whole removal from this site by that reagent, in eV", "methods_and_checks": ["A model of a step in thermal atomic layer etching. Materials and reagents are varied systematically, so this pair needn't be a known or workable etch. Each value is the energy of its equation's right side less the left, so a large positive one is a very unfavourable step. What isn't in square brackets is a gas. Each gas is the one written molecule, though some would condense or form dimers, as those of Al and Ga do strongly. Plane-wave PAW DFT, with no zero-point terms. Learned potentials proposed the structures, r²SCAN+rVV10 converged them, and any other method is a single point on those. RPBE has no dispersion term, so can put a state that dispersion binds, as it does a large adsorbed molecule, far too high. This sort missed our check against the temperatures at which chlorosilanes and TiCl₄ begin to etch fluoride powders, which tests only an order. Over 17 cases, the energy of an atom's whole removal from one flat face in r²SCAN+rVV10 put 28 of 38 like pairs (74%) in the measured order, where the mark was 75% and chance gives 50%. Those cases rest on seven slabs, and no other ligand or sort of surface was tested. With two or more ligands on the atom, one search alone can miss a far lower form. "], "members": [{"member": "BaF₂", "note": "[surface] + Sn(acac)₂ → [vacancy] + BaF(acac) + SnF(acac).", "r²SCAN+rVV10": 5.5, "HSE06-D3(BJ)": 5.33, "rev-vdW-DF2": 5.03, "RPBE": 3.59, "ωB97M-V": 5.67}, {"member": "CaF₂", "note": "[surface] + Sn(acac)₂ → [vacancy] + CaF(acac) + SnF(acac).", "r²SCAN+rVV10": 5.72, "HSE06-D3(BJ)": 5.56, "rev-vdW-DF2": 5.14, "RPBE": 3.71, "ωB97M-V": 5.8}, {"member": "CdF₂", "note": "[surface] + Sn(acac)₂ → [vacancy] + CdF(acac) + SnF(acac).", "r²SCAN+rVV10": 4.18, "HSE06-D3(BJ)": 3.6, "rev-vdW-DF2": 3.29, "RPBE": 1.72, "ωB97M-V": 4.13}, {"member": "PbF₂", "note": "[surface] + Sn(acac)₂ → [vacancy] + PbF(acac) + SnF(acac). With a first anionic ligand this site rebuilds locally, which in three cases gained only 0.1 to 0.2 eV in r²SCAN+rVV10. The other methods probably differ mostly over that, and not over the exchange. The vacancy rebuilds likewise. The whole face can rebuild to a lower form. Its own record lists a doubt.", "r²SCAN+rVV10": 2.22, "HSE06-D3(BJ)": 2.59, "rev-vdW-DF2": 2.77, "RPBE": 2.25, "ωB97M-V": 2.33}, {"member": "SrF₂", "note": "[surface] + Sn(acac)₂ → [vacancy] + SrF(acac) + SnF(acac).", "r²SCAN+rVV10": 6.06, "HSE06-D3(BJ)": 5.88, "rev-vdW-DF2": 5.54, "RPBE": 4.12, "ωB97M-V": 6.14}], "agreement": {"margin": 0.03, "all methods but RPBE": {"on_each_member's_sign": {"agree": 5, "disagree": 0}, "on_each_pair's_order": {"agree": 10, "disagree": 0}}, "all methods": {"on_each_member's_sign": {"agree": 5, "disagree": 0}, "on_each_pair's_order": {"agree": 9, "disagree": 1}}, "HSE06-D3(BJ) against r²SCAN+rVV10": {"on_each_member's_sign": {"agree": 5, "disagree": 0}, "on_each_pair's_order": {"agree": 10, "disagree": 0}, "mean_difference": -0.144, "mean_absolute_difference_as_percent_of_the_mean_size": 6.2, "mean_absolute_difference_in_changes_between_members_as_percent_of_their_mean_size": 20.8}, "rev-vdW-DF2 against r²SCAN+rVV10": {"on_each_member's_sign": {"agree": 5, "disagree": 0}, "on_each_pair's_order": {"agree": 10, "disagree": 0}, "mean_difference": -0.382, "mean_absolute_difference_as_percent_of_the_mean_size": 12.7, "mean_absolute_difference_in_changes_between_members_as_percent_of_their_mean_size": 32.4}, "ωB97M-V against r²SCAN+rVV10": {"on_each_member's_sign": {"agree": 5, "disagree": 0}, "on_each_pair's_order": {"agree": 10, "disagree": 0}, "mean_difference": 0.078, "mean_absolute_difference_as_percent_of_the_mean_size": 2.1, "mean_absolute_difference_in_changes_between_members_as_percent_of_their_mean_size": 5.1}, "RPBE against r²SCAN+rVV10": {"on_each_member's_sign": {"agree": 5, "disagree": 0}, "on_each_pair's_order": {"agree": 9, "disagree": 1}, "mean_difference": -1.66, "mean_absolute_difference_as_percent_of_the_mean_size": 35.3, "mean_absolute_difference_in_changes_between_members_as_percent_of_their_mean_size": 55.1}}}]}